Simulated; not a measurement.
{"formula": "Na5LiCl6", "space_group": "C2/m", "property": "refractive index and optical absorption", "method": {"name": "r²SCAN by independent particles, moved to HSE06's gap, without excitons, local fields, phonons or spin–orbit coupling", "program": "dft", "known_error": "In our tests on 54 crystals with direct gaps over 1.2 eV, it missed the refractive index measured below the gap by 3% on average, while Abbe numbers were about a quarter too high, and absorption near the edge was often only half the measured."}, "notes": ["The onsets rest on HSE06's gap, which is too narrow in such halides, and leave out excitons, which lower a real edge and so take back part of that error. In our tests on five, that gap lay from 1.5 eV under the measured edge of absorption to 0.3 above it.", "The remaining notes are on the crystal's structure and ground state.", "The gap of a halide in r²SCAN is typically 25 to 35% too narrow, by our tests."], "values": {"refractive_index_at_long_wavelengths": 1.6, "electronic_permittivity": 2.56, "refractive_index_at_589_nm": 1.62, "birefringence_at_long_wavelengths": 0.0, "birefringence_at_589_nm": 0.0, "abbe_number": 49, "onset_of_direct_absorption_at_1_per_μm_eV": 6.68, "onset_above_band_gap_eV": 0.01, "onset_of_direct_absorption_at_10_per_μm_eV": 7.29, "direct_absorption_at_589_nm_per_μm": 0, "efficiency_of_an_ideal_solar_cell_0.5_μm_thick_by_direct_absorption_percent": 0.0}, "structure": {"cell": {"a": 6.779, "b": 11.748, "c": 6.774, "beta": 109.46}, "sites": [["Na", "2a", 0, 0, 0], ["Na", "4g", 0, 0.3323, 0], ["Na", "4h", 0, 0.1665, 0.5], ["Li", "2d", 0, 0.5, 0.5], ["Cl", "4i", 0.2597, 0, 0.7406], ["Cl", "8j", 0.2429, 0.3386, 0.7446]], "relaxed_in": "r²SCAN", "starting_structure": "a calculated one from the Alexandria database"}, "ground_state": {"method": "r²SCAN", "program": "dft", "energy_above_hull_meV_per_atom": 10, "magnetic_order": "none"}, "notes_on_the_results": {"notes": ["Every transition is moved up by 0.58 eV, which makes the least direct gap 6.66 eV, as in HSE06. That is also its band gap.", "The transition across r²SCAN's least direct gap, at Γ, is allowed: its Kane energy 2|p|²/m is 9.50 eV, as a mean over polarisations. That is summed over the 3 transitions within about 0.03 eV of the lowest.", "The polarisations' onsets lie close together: their spread, from where one reaches 1 per μm to where all do, is 0.01 eV.", "Up to 14 eV, the mean ε₂, smoothed by 0.1 eV, has peaks of 6.1 at 10.1 eV and 5.2 at 11.9 eV."]}, "run_times": {"this_property": ["HSE06 single point with band energies (12 atoms, 3×3×3 k-mesh, bands at 5 k-points): 18 s on 16 vCPUs (Intel Xeon).", "r²SCAN single point with independent-particle optics (12 atoms, 4×4×4 k-mesh, 98 bands, k·p interpolation between the k-points): 80 s on 4 vCPUs (AMD EPYC).", "r²SCAN single point with independent-particle optics (12 atoms, 4×4×4 k-mesh, 1 k-point for the optics, 32 empty bands): 10 s on 4 vCPUs (AMD EPYC).", "Together these used 11 vCPU-minutes."]}}